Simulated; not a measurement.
{"formula": "Pt5Se4", "space_group": "P2_1/c", "property": "relaxed structure and ground state", "method": {"name": "r²SCANh", "program": "dft", "in_general": "The crystal is relaxed with density functional theory in a plane-wave PAW code, using r²SCANh, a hybrid of r²SCAN with a tenth of exact exchange, with spin. DFT starts from a learned potential's guess (PET-MAD or PET-OMat) where that lies near the starting structure, and from the starting structure too where the guess goes far. A few collinear magnetic orders are tried wherever a moment survives, and the relaxation keeps the starting symmetry unless such an order lowers it. All this is at 0 K, for perfectly ordered crystals, without zero-point energy, spin–orbit coupling, a Hubbard U or long-range dispersion forces. Here r²SCAN relaxes each crystal first and searches its magnetic orders. r²SCANh then relaxes it again on a coarser k-mesh, and its energy is corrected to the usual mesh by the change that r²SCAN shows between the two. That leaves an error of about 2 meV per atom in an insulator, and up to 20 in a metal. Where both functionals give a crystal no moments and a gap of over 0.15 eV, and r²SCAN shows that the coarser mesh displaces its structure, that is corrected in the same way."}, "notes": ["r²SCANh began from r²SCAN's result, and ran on a coarser k-mesh. Its energy is corrected to the usual mesh by the change that r²SCAN shows between the two, which in a metal leaves it uncertain by 5 to 20 meV per atom."], "values": {"volume_Å3_per_atom": 18.58, "density_g_per_cm3": 12.82, "formation_energy_eV_per_atom": -0.419, "band_gap_eV": 0.0, "magnetic_order": "none"}, "structure": {"cell": {"a": 6.603, "b": 4.626, "c": 11.185, "beta": 101.81}, "sites": [["Pt", "2a", 0, 0, 0], ["Pt", "4e", 0.2233, 0.1605, 0.673], ["Pt", "4e", 0.3315, 0.6692, 0.0022], ["Se", "4e", 0.0887, 0.135, 0.3621], ["Se", "4e", 0.4854, 0.542, 0.3557]], "relaxed_in": "r²SCANh", "starting_structure": "a measured one from the Crystallography Open Database", "before_relaxation": {"space_group": "P2_1/c", "cell": {"a": 6.577, "b": 4.61, "c": 11.122, "beta": 101.59}, "sites": [["Pt", "2a", 0, 0, 0], ["Pt", "4e", 0.223, 0.163, 0.674], ["Pt", "4e", 0.331, 0.67, 0.003], ["Se", "4e", 0.089, 0.132, 0.364], ["Se", "4e", 0.491, 0.532, 0.359]]}}, "measured": ["Measured at an unlisted temperature: a = 6.577 Å, b = 4.610 Å, c = 11.122 Å and β = 101.59° (Matković and Schubert, Journal of the Less Common Metals, 1977; COD 9012387). The relaxed volume is 1.2% larger. In the measured cell, the relaxed fractional coordinates put every atom within 0.07 Å of its measured place."], "notes_on_the_results": {"notes": ["Relaxed Pt₅Se₄: space group P2_1/c, 18 atoms in the primitive cell, 18.58 Å³ per atom, 12.82 g/cm³", "Neighbours: Pt1 has 2 Se at 2.44 Å and 4 Pt (2 at 2.67 and 2 at 2.69 Å). Pt2 has 4 Se (2 at 2.44, 1 at 2.57 and 1 at 2.63 Å) and 2 Pt at 2.65 and 2.69 Å [PtSe₄, with angles of 77 to 164°; 1 more Se at 3.41 Å]. Pt3 has 3 Se (1 at 2.44, 1 at 2.48 and 1 at 2.49 Å) and 3 Pt (1 at 2.65, 1 at 2.67 and 1 at 2.73 Å). Se1 has 4 Pt (3 at 2.44 and 1 at 2.63 Å). Se2 has 4 Pt at 2.44 to 2.57 Å.", "Formation energy: −0.419 eV per atom, from fcc Pt (space group Fm-3m, ferromagnetic in the lowest state that our search found in r²SCANh, unlike the real metal) and trigonal Se (space group P3_121).", "Magnetism: no moments. No lower state with moments came from a search in r²SCAN, or from a start with high spins in r²SCANh. r²SCANh wasn't started with opposed spins, with which it often opens a gap in a salt whose d levels are partly filled. So such a state may lie lower.", "r²SCAN had relaxed the crystal to 18.78 Å³ per atom.", "Band gap (r²SCANh): none, so it is a metal."]}, "run_times": {"this_calculation": ["r²SCAN single point, 5 runs (18 atoms): from 10 s (36 k-points) to 2.2 min (288 k-points) on 4 vCPUs, summing to 5.5 min.", "r²SCAN single point, 2 runs (18 atoms): 14 s (108 k-points, light settings) and 19 s (288 k-points) on 16 vCPUs.", "r²SCAN relaxation (18 atoms, 120 k-points, 6 steps): 19 s on 16 vCPUs (AMD EPYC).", "r²SCAN+U single point (18 atoms, 32 k-points, spin-polarised): 25 s on 4 vCPUs (AMD EPYC).", "r²SCAN+U single point, 4 runs (18 atoms): from 13 s (108 k-points, spin-polarised, light settings) to 27 s (288 k-points) on 16 vCPUs, summing to 81 s.", "r²SCANh single point, 2 runs (18 atoms, 36 k-points): 4.2 to 6.8 min each on 16 vCPUs (Intel Xeon).", "r²SCANh single point, 2 runs (18 atoms, 36 k-points, spin-polarised): 4.2 to 4.7 min each on 32 vCPUs.", "PBEsol+U single point (18 atoms, 8 k-points, spin-polarised): 8 s on 4 vCPUs (AMD EPYC).", "r²SCANh relaxation (18 atoms, 36 k-points, 5 steps): 13 min on 16 vCPUs (AMD EPYC).", "Together these used 12 vCPU-hours."]}}